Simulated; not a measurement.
{"formula": "Ba4SrSn5O15", "space_group": "R-3m", "property": "band gap under pressure", "method": {"name": "r²SCAN, from cells of slightly less and more volume with the shape and atoms relaxed, at 0 K", "program": "dft", "known_error": "In our tests of r²SCAN on nine mostly stiff crystals without moments, the gap's dE/d ln V was on average 1.0 eV from the measured one and its dE/dP 7 meV per GPa, though a soft crystal's error per GPa can be many times that."}, "notes": ["The slopes leave out spin–orbit coupling, which can change them.", "The remaining notes are on the crystal's structure and ground state.", "The gap of an oxide of Zn, Cd, In or tetravalent Sn in r²SCAN is often half the real one."], "values": {"gap_slope_with_pressure_meV_per_GPa": 81.7, "gap_slope_with_log_volume_eV": -13.1, "least_direct_gap_slope_with_log_volume_eV": null, "hydrostatic_bulk_modulus_GPa": 160}, "structure": {"cell": {"a": 5.824, "c": 35.637}, "sites": [["Ba", "6c", 0, 0, 0.2], ["Ba", "6c", 0, 0, 0.3994], ["Sr", "3a", 0, 0, 0], ["Sn", "3b", 0, 0, 0.5], ["Sn", "6c", 0, 0, 0.0995], ["Sn", "6c", 0, 0, 0.3003], ["O", "9e", 0.5, 0, 0], ["O", "18h", 0.1648, 0.8352, 0.9344], ["O", "18h", 0.1665, 0.8335, 0.1332]], "relaxed_in": "r²SCAN", "starting_structure": "a calculated one from the Materials Project"}, "ground_state": {"method": "r²SCAN", "program": "dft", "energy_above_hull_meV_per_atom": 8, "band_gap_eV": 1.68, "band_gap_with_spin_orbit_eV": 1.68, "magnetic_order": "none"}, "notes_on_the_results": {"notes": ["With 2% less and more volume (steps of 0.02 in ln V), and the shape and atoms relaxed, the pressure changes by +3.35 and −3.05 GPa, which is a bulk modulus of 160 GPa. Each 1% of volume changes a by 0.33% and c by 0.33%.", "The r²SCAN gap changes by +265 meV when squeezed and by −258 meV when stretched, so dE/d ln V is −13.07 eV and dE/dP is 81.7 meV per GPa.", "The least direct gap is given no slope, since the cell folds the bands of a smaller one."]}, "run_times": {"this_property": ["r²SCAN relaxation in a fixed cell, 5 runs (25 atoms, 196 k-points): from 12 s (1 step) to 22 s (4 steps) on 16 vCPUs (AMD EPYC), summing to 87 s.", "r²SCAN single point with band energies, 3 runs (25 atoms, 32 k-points, bands at 16 k-points): 20 to 21 s each on 4 vCPUs (AMD EPYC), summing to 62 s.", "Together these used 27 vCPU-minutes."]}}